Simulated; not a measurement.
{"formula": "AgCd3Hf3F20", "space_group": "P6_3/m", "property": "orbital make-up of the electronic states", "method": {"name": "r²SCAN, with Löwdin's projections of the states", "program": "our DFT code", "known_error": "In our tests on 61 crystals, our DFT code and VASP agreed within 0.05 eV on a centre and 1 point on a share nine times in ten, but another choice of orbitals often changes a share by 10 to 60% of itself, and typically moves a centre by 0.1 eV, or by 0.3 for an early metal's d and 0.7 for a metal's p."}, "notes": ["Our DFT code projects the states on free atoms' orbitals, made orthogonal by Löwdin's method, and our own script averages over energy, so counts and shares are approximate.", "A shell's centre is the mean energy of the middle 80% of its filled states, over all its element's atoms, and its marks are the means around their 10% and 90% points. Its count includes its share of the bonds, so a formally empty shell has one too.", "What a shell has below the lowest energy that is counted, as in the 2s bands of N, O and F, is left out, so its count can be short.", "In our tests against measurement (in arXiv:1505.05245 and arXiv:2007.11150), r²SCAN put the d states of Zn and Cd 1.6 to 3.2 eV too high.", "Energies are from the valence-band top, and states are counted down to −12 eV, or −17 for Cd 4d. A shell may have gaps between its marks, so its centre is a mean and needn't be a level. Weight in a distant band can pull a mark far out, and the centre too.", "The shares of the highest filled and the lowest empty state are means over any states that are degenerate with them. Those within 0.3 eV can differ, since a flatter band nearby can outweigh that state.", "The rest of the states lies in shells that aren't named, such as most elements' outer s, or in no orbital, as between the atoms. Most metals' empty p shells aren't projected on, so their neighbours' counts and shares take in part of that weight.", "These states are calculated without spin–orbit coupling, which would split Hf 5d.", "The remaining notes are on the crystal's structure and ground state.", "r²SCAN can choose the wrong magnetic order, or give one to a crystal that really has none."], "caution": "The crystal's structure or ground state is in some doubt; see the notes after the results.", "structure": {"cell": {"a": 10.542, "c": 8.369}, "sites": [["Ag", "2a", 0, 0, 0.25], ["Cd", "6h", 0.1636, 0.4335, 0.25], ["Hf", "6h", 0.4154, 0.2778, 0.25], ["F", "2b", 0, 0, 0], ["F", "2c", "1/3", "2/3", 0.25], ["F", "6h", 0.0346, 0.7997, 0.25], ["F", "6h", 0.0592, 0.5859, 0.25], ["F", "6h", 0.2806, 0.0559, 0.25], ["F", "6h", 0.5504, 0.1843, 0.25], ["F", "12i", 0.1445, 0.4248, 0.5126]], "relaxed_in": "r²SCAN", "starting_structure": "a measured one from the Crystallography Open Database"}, "values": {"filled_shells": {"Ag 4d": {"electrons_per_atom": 9.3, "centre_eV": -1.67, "lower_mark_eV": -4.0, "upper_mark_eV": -0.4}, "Cd 4d": {"electrons_per_atom": 10.0, "centre_eV": -5.21, "lower_mark_eV": -6.1, "upper_mark_eV": -2.6}, "Hf 5d": {"electrons_per_atom": 1.4, "centre_eV": -3.88, "lower_mark_eV": -5.4, "upper_mark_eV": -2.7}, "F 2p": {"electrons_per_atom": 5.6, "centre_eV": -2.75, "lower_mark_eV": -4.9, "upper_mark_eV": -1.4}}, "shares_within_0.3_eV_of_the_valence_band_top_percent": {"Ag 4d": 54, "F 2p": 43, "Cd 4d": 1, "the rest": 2}, "shares_within_0.3_eV_of_the_conduction_band_bottom_percent": {"Ag 4d": 60, "F 2p": 36, "the rest": 4}, "shares_of_the_highest_filled_state_percent": {"Ag 4d": 50, "F 2p": 47, "the rest": 3}, "shares_of_the_lowest_empty_state_percent": {"Ag 4d": 63, "F 2p": 33, "the rest": 3}}, "ground_state": {"method": "r²SCAN", "program": "our DFT code", "energy_above_hull_meV_per_atom": 4, "magnetic_order": "antiferromagnetic"}, "notes_on_the_results": {"notes": ["The remaining notes are on the crystal's structure and ground state.", "Without a U, the gap in r²SCAN of a compound with moments on an open d shell can be several times too narrow."]}, "run_times": {"this_property": ["Our DFT code, r²SCAN single point with density of states (54 atoms, 3×3×3 k-mesh, 252-point k-mesh for the density of states, spin-polarised): 5.7 min on 16 vCPUs (AMD EPYC)."]}}